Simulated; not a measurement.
{"film": "amorphous In–Ga–Zn oxide (In:Ga:Zn = 1:1:4)", "defect": "an oxygen vacancy", "method": "Plane-wave PAW DFT in VASP 6.6.1, with the potentials In_d, Ga_d_GW, Zn, O and H, at 450 eV, in a periodic amorphous cell of about 72 metal atoms, made self-consistent at the one k-point (¼, ¼, ¼). Each run begins with a rough one in PBEsol, which in a charged cell gives a BRMIX warning, as it starts from neutral atoms. Every run is a single point at a structure that r²SCAN relaxed in our DFT code, in a cell that a learned potential had quenched. A defect's structure is a minimum from a search about one site. It needn't be the lowest there, nor its charge the stable one. The cell has one defect for about 100 O, and a uniform background cancels any charge. Its O are matched to the perfect film's by the least movement, which also names any vacant site, and a distance from the defect is from the nearest of that site and its H. r²SCAN and LAK are meta-GGAs, and HSE06 is a screened hybrid. A shift is a core electron's binding energy, as XPS sees it, less its element's mean in the perfect cell. An initial-state shift has no hole, and is that of the depth of r²SCAN's 1s level, for the metals too. A shift with the hole comes from the cost in total energy of taking an electron from one atom's O 1s, In 3d, Ga 2p or Zn 2p shell and out of the cell, while the valence electrons relax, without spin, and the atoms and the other core electrons are held. That cost less the 1s level's depth is set against its mean over eight O, or two atoms of that metal, drawn at random from the perfect cell, and the difference is added to the initial-state shift. A defect's cell is aligned with the perfect one on the levels of the half of the atoms that lie furthest from the defect. The atoms described are any hydroxyl's O, the nearest metal to any H on metal and, where electrons are trapped, the nearby metal or pair of metals whose spheres gain most s electrons in r²SCAN. Beside an H, those must also match the metals that hold the electrons in our DFT code. If that leaves no O or no metal, the most changed one is added, which is that within 4 Å whose 1s level the defect moves most, up or down. In, Ga and Zn count as bonded to O within 2.65, 2.35 and 2.5 Å, and to H within 2.45, 2.2 and 2.25, and H to O within 1.3.", "film's_making": "The film is modelled by 6 cubic, periodic and stoichiometric cells of 156 atoms, with no surface and no hydrogen of their own. A learned potential cooled each from a melt, at 10 K/ps from 1,900 to 700 K, at no pressure. 2 more of this film's cells were dropped for beginning to crystallise. r²SCAN relaxed the cells to zero pressure, though a cube keeps a shear stress of about 1 GPa, and aged them: it put a vacancy (neutral, and +2) or a proton at each O, or a hydride beside each metal atom, relaxed, undid that and relaxed again, and kept any form that was over 0.04 eV lower with no O–O or metal–metal bond. A wider search can still find lower ones. A sputtered or ALD film isn't made so, and its structure may differ.", "known_errors": "An initial-state shift can have the wrong sign beside a defect: in our first 450 or so defects, r²SCAN's hole added 0.4 to 1.0 eV at a hydroxyl, and took 0.3 to 1.0 eV from a metal with trapped electrons, 0.2 ± 0.1 from a hydride's metal and 0.1 ± 0.2 from an O beside a vacancy. Beside a charged defect that was alone, with no free carriers, the shifts would be roughly 0.2 eV higher for each positive charge and lower for each negative one, which can be 100% of them, and that isn't added. The few drawn atoms leave the zero of the shifts with a hole unsure by about 0.04 eV, or 8% of a shift of 0.5 eV. In five defects' cells, a cutoff of 600 eV or four k-points moved r²SCAN's shifts by at most 0.01 eV, or 2% of their mean size. Between gases, such shifts were within about 5% of those of PySCF with all electrons, though each metal had only two or three gases. No larger cell was tried, and no second code has repeated a film.", "lab_check": "Against hydroxyls' measured O 1s shifts in eight crystalline hydroxides and oxyhydroxides, r²SCAN's were 14% (0.16 eV) off on average, mostly too small, which passes our bar of 25%. LAK's and HSE06's were 12% off. In amorphous InGaZnO₄, ZnGa₂O₄ and ZnAl₂O₄, seven separations of O 1s from a metal's line, less the same in that metal's own oxide, were 92% (0.23 eV) off in r²SCAN, which misses that bar, though the sources themselves scatter by 0.1 to 0.3 eV. The shifts of metal–metal bonds in GaSe and InSe had the right sign and were 33% too small, but are too few for a test. No shift at a vacancy or a hydride was checked.", "series": "XPS shifts: oxygen vacancies in amorphous In–Ga–Zn oxide (In:Ga:Zn = 1:1:4)", "cell": {"name": "cell 4, site 130", "atoms_with_no_defect": "In12 Ga12 Zn48 O84", "side_Å": 12.52, "film's_density_g/cm³": 5.7}, "charge": "0", "metals_about_the_vacant_site_in_the_perfect_film": "InGaZn", "atoms_within_4_Å_of_the_defect_or_described_below,_by_their_numbers_in_this_cell,_xyz_in_Å": "the vacant site: 0.00 0.00 0.00; In 2: -0.06 -0.81 0.70; Zn 37: 1.03 1.37 -0.46; O 126: -0.06 -2.77 -0.23; O 134: -0.33 2.22 -1.77; O 116: 2.28 -1.26 1.20; O 120: -1.94 -1.30 1.69; Ga 23: -0.57 -2.14 -1.92; O 107: 1.58 2.11 1.34; O 84: 0.25 -0.85 -2.91; O 85: -2.26 -1.42 -1.55; Zn 53: 2.06 0.43 2.30; Zn 42: -0.17 2.75 1.87; O 86: -1.70 1.70 2.34; Zn 56: -0.54 0.89 -3.27; Zn 70: -3.26 -1.11 0.12; O 145: 0.51 -0.01 3.45; O 127: 2.56 1.83 -1.57; Zn 31: -3.02 1.92 1.09; In 10: -1.70 -0.09 3.48; Ga 13: -1.48 3.48 -1.08", "about_this_form": ["The perfect film here is a lower form of the cell, to which the search for this defect led, though the drawn atoms are the first form's."], "atoms": [{"line": "O 1s of atom 107", "is": "the most changed O within 4 Å", "neighbours_(and_how_many_O_each_metal_has)": "Zn at 1.93 Å (4 O), Zn at 1.95 Å (4 O), Zn at 1.99 Å (4 O), Zn at 2.03 Å (3 O)", "from_the_defect_Å": 2.96, "in_the_perfect_film": "Zn at 1.93 Å (4 O), Zn at 1.96 Å (4 O), Zn at 1.97 Å (4 O), Zn at 2.03 Å (4 O)", "moved_from_there_Å": 0.06, "initial-state_shift_in_r²SCAN_eV": 0.26, "of_which_the_change_from_the_perfect_film_eV": -0.17, "shift_with_the_hole_eV": {"r²SCAN": 0.16, "LAK": 0.11, "HSE06": 0.14}}, {"line": "In 3d of atom 2", "is": "a metal with a share of the trapped electrons", "neighbours": "O at 2.17, 2.17 and 2.43 Å; nearest metal Zn at 2.70 Å", "from_the_defect_Å": 1.08, "in_the_perfect_film": "O at 2.10, 2.12, 2.15, 2.17, 2.23 and 2.33 Å; nearest metal Ga at 2.90 Å", "moved_from_there_Å": 1.03, "s_electrons_gained_in_r²SCAN": 0.26, "initial-state_shift_in_r²SCAN_eV": 0.77, "of_which_the_change_from_the_perfect_film_eV": 0.64, "shift_with_the_hole_eV": {"r²SCAN": 0.22, "LAK": 0.25, "HSE06": 0.21}}], "other_atoms_within_4_Å": {"columns": "the atom (and its neighbours), its distance from the defect in Å, its initial-state shift in r²SCAN, and the change in that from the perfect film, in eV", "rows": ["Zn 37 (3 O, was 4 O) 1.77 0.68 0.59", "O 126 (InGaZn2) 2.78 0.63 -0.06", "O 134 (InGaZn2) 2.86 0.36 0.15", "O 116 (InGaZn2) 2.87 0.65 -0.05", "O 120 (In2Zn2) 2.88 0.28 -0.04", "Ga 23 (4 O) 2.93 0.22 0.30", "O 84 (InGaZn) 3.04 -0.47 -0.14", "O 85 (InGaZn) 3.09 0.23 0.15", "Zn 53 (4 O) 3.12 0.00 -0.08", "Zn 42 (4 O) 3.33 0.19 -0.12", "O 86 (InZn2) 3.36 0.05 -0.07", "Zn 56 (4 O) 3.43 -0.04 -0.09", "Zn 70 (4 O) 3.45 0.32 0.20", "O 145 (In2Zn2, was In3Zn) 3.48 0.18 -0.16", "O 127 (In2Zn) 3.51 -0.27 -0.01", "Zn 31 (3 O) 3.74 0.88 0.03", "In 10 (6 O) 3.87 -0.17 0.00", "Ga 13 (4 O) 3.93 0.17 0.10"]}, "initial-state_shifts_in_r²SCAN_of_the_cell's_83_O": {"mean_change_from_the_perfect_film_of_the_10_within_4_Å_eV": -0.04, "greatest_eV": {"here": 1.31, "at_the_same_sites_in_the_perfect_film": 0.91}, "number_over_+0.8_eV": {"here": 2, "at_the_same_sites_in_the_perfect_film": 1}}, "mean_seconds_for_one_hole_on_16_vCPUs,_with_the_last_two_starting_from_r²SCAN's_orbitals": {"the start in PBEsol": 236, "r²SCAN": 370, "LAK": 446, "HSE06": 2472}, "run_times": ["r²SCAN ground state, with core levels and field gradients, in VASP, 2 runs (155 to 156 atoms): 528 to 752 s each on 16 vCPUs (AMD EPYC, Intel Xeon).", "single points with a core hole in r²SCAN, then LAK, then HSE06, in VASP, 2 runs (155 atoms): 2,918 to 4,128 s each on 16 vCPUs (AMD EPYC, Intel Xeon).", "LAK ground state, with core levels and field gradients, in VASP (155 atoms): 741 s on 16 vCPUs (AMD EPYC).", "HSE06 ground state, with core levels and field gradients, in VASP (155 atoms): 2,086 s on 16 vCPUs (AMD EPYC)."]}